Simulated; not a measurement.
{"property": "migration barrier, by several methods", "host": "YOF", "host_structure": "rhombohedral", "defect": "interstitial N", "charge": -3, "unpaired_electrons": 0, "definition": "The highest point of the lowest path that was found on which the guest can travel without end in at least one direction, counted from the defect's lowest form (a form is a relaxed local minimum), at a fixed charge and spin. As for diffusion in equilibrium, the path needn't pass through that form, though a guest that starts there has to get out of it first. The guest may take a host atom's site while that atom stays beside it (within 3.3 Å for the lowest form, unless the path has a lower one, and about 4.7 Å on the way, or 0.3 Å more in the larger cell). It leaves out the energy to form the defect, and any trapping at others. That path is r²SCAN's, for travel within the (0 0 1) plane. A rough first look in r²SCAN tried the charges +3, +1, −1 and −3. This one was taken as the lowest of those over part of the gap. It needn't be the stable one at a given Fermi level.", "in_every_method": "The structures are r²SCAN's, in fixed supercells on the host's r²SCAN lattice, and the other methods' values are at those. A method shares the doubts of those that it builds on. There is no zero-point, thermal or spin–orbit term, and the two functionals have no added dispersion term. The values are for supercells with no spin polarisation, and a state with opposite moments on two parts of the defect can be lower. A charged cell has a uniform background, and no correction, which would nearly cancel in a barrier.", "check_against_measurements": "The only measured barriers of interstitials in oxides were of H, Li and He in TiO₂, SnO₂ and In₂O₃. The methods agreed far better with each other than with those. The search can miss a lower form or path, which no later method would mend, and a measured barrier can include trapping or be along a harder direction.", "methods": [{"method": "r²SCAN", "program": "dft", "how": "Plane-wave PAW DFT, on the host's r²SCAN lattice, with the supercell fixed and all atoms free. Forms were relaxed from many starts and joined by climbing-image elastic bands, in r²SCAN at 420 eV, in 96 sites with one mean-value k-point. The search then went on from its low forms and hops in 288 sites with the Γ point. In all it took 137 relaxations and 109 bands in r²SCAN. r²SCAN's barrier is from single points on the deciding structures, at 520 eV with one mean-value k-point. Those runs were made earlier, and aren't among the times below.", "known_error": "It missed 5 measured barriers in oxides by 0.42 eV on average (at worst 1.16 too low).", "doubts": ["Some of these results are doubtful; see the notes after them."], "barrier_eV": 2.26, "notes_on_the_results": {"doubts": ["In r²SCAN a form with the displaced host atom further from the guest, or the host further rearranged, lies up to 0.5 eV below the lowest compact form. It isn't the zero here, so the barrier may be too low by that much, or the defect may break up before it travels.", "In r²SCAN the search met a form with two or more host atoms on other elements' sites, 1.3 eV under the path's top. It doesn't follow such forms, and a path through them could be lower."]}}, {"method": "HSE06", "program": "dft", "how": "r²SCAN's value, plus the change from r²SCAN to HSE06 in self-consistent single points, in 96 sites at 520 eV with one mean-value k-point.", "known_error": "It missed 5 measured barriers in oxides by 0.44 eV on average (at worst 1.17 too low).", "barrier_eV": 2.34}, {"method": "RPA+ on r²SCAN's orbitals", "program": "dft", "how": "r²SCAN's value, plus the change from r²SCAN to exact exchange with random-phase correlation and a local short-range correction, evaluated once on r²SCAN's orbitals. That is for the whole cell of 96 sites at 500 eV, without the cores' correlation, at the one k-point (½, ½, 0).", "known_error": "It missed 5 measured barriers in oxides by 0.47 eV on average (at worst 1.16 too low). Another k-point moved its change by up to 0.24 eV in a test with a small gap, and by 0.03 or less in four others.", "barrier_eV": 2.3, "each_run_with_its_scf": ["27.6 minutes on 32 vCPUs, with 25 GiB", "23.8 minutes on 32 vCPUs, with 25 GiB"]}, {"method": "RPA+ on HSE06's orbitals", "program": "dft", "how": "HSE06's value, plus the change from HSE06 to exact exchange with random-phase correlation and a local short-range correction, evaluated once on HSE06's orbitals. That is for the whole cell of 96 sites at 500 eV, without the cores' correlation, at the one k-point (½, ½, 0).", "known_error": "It missed 5 measured barriers in oxides by 0.47 eV on average (at worst 1.16 too low). Other k-points moved its change by up to 0.05 eV in five hops in Si and Ge.", "barrier_eV": 2.31, "each_run_with_its_scf": ["29.2 minutes on 32 vCPUs, with 32 GiB", "29.7 minutes on 32 vCPUs, with 32 GiB"]}, {"method": "CCSD(T) embedded in RPA+", "program": "dft", "how": "The value in RPA+ on HSE06's orbitals, plus the change when coupled cluster with singles, doubles and perturbative triples replaces it for a region around the defect, in the same cell and at the same k-point. It keeps about 8 to 11 virtual natural orbitals for each occupied one, with an MP2 correction for more. The rest of the crystal stays in RPA+.", "known_error": "It missed 5 measured barriers in oxides by 0.46 eV on average (at worst 1.13 too low). A larger region or more virtual orbitals moved it by up to 0.03 eV in five simple closed-shell hops.", "why_null": "It wasn't run, since a region of whole shells, with all the nearest neighbours of the atoms that change, would have over about 48 occupied orbitals, the limit that was set for these machines' memory.", "barrier_eV": null}], "structures": {"about": "r²SCAN's places in the smaller cell, in Å, of the atoms near the change, at the minimum and then at the saddle, where like atoms are paired by nearness. The saddle needn't lie beside the minimum, so the arrows needn't show a single hop, and an atom's periodic image may be nearer to the guest than the place that is shown.", "unit_cell_ang": [[3.796, 0.0, 0.0], [-1.898, 3.288, 0.0], [0.0, 0.0, 18.905]], "supercell_ang": [[-7.593, -4.384, -6.302], [0.0, 8.767, -6.302], [7.593, -4.384, -6.302]], "atoms": ["N 0.00 0.00 0.00 → -1.12 0.23 0.64", "F -2.03 1.17 1.37 → -1.87 1.08 3.51", "Y 0.00 0.00 2.16 → -0.02 0.00 2.40", "Y -1.71 0.99 -1.03 → -1.88 1.07 -1.11", "Y 1.71 0.99 -1.03 → 1.82 1.08 -1.12", "Y 0.00 -1.97 -1.03 → -0.13 -2.01 -1.04", "Y -3.79 0.01 2.37 → -3.56 -0.03 2.33", "Y -1.91 3.28 2.37 → -1.87 3.21 2.40", "O 0.00 2.20 2.91 → 0.13 2.29 2.93", "O -3.80 2.20 2.94 → -3.89 2.22 2.82", "O -1.90 -1.10 2.91 → -1.88 -1.33 3.04", "O -3.79 -0.01 4.64 → -3.82 -0.07 4.65", "O -1.88 3.29 4.65 → -1.90 3.35 4.67", "F -1.88 3.31 -0.03 → -1.98 3.18 0.04", "F -3.81 -0.03 -0.04 → -3.90 0.06 -0.02", "O 0.00 0.00 4.70 → 0.08 -0.05 4.79", "F 0.00 0.00 -2.67 → -0.02 0.01 -2.23", "Y -3.78 2.18 5.20 → -3.75 2.12 5.14", "Y 0.00 2.17 5.17 → -0.03 2.16 5.16", "F 0.00 -2.34 1.37 → 0.11 -2.26 1.30", "F 2.03 1.17 1.38 → 1.86 0.97 1.25", "Y -1.88 -1.09 5.17 → -1.88 -1.10 5.20", "F -1.89 1.09 6.26 → -1.89 1.08 6.28", "O 0.00 2.33 -1.67 → 0.03 2.34 -1.65", "O -2.02 -1.16 -1.68 → -2.10 -1.20 -1.75", "O 2.02 -1.17 -1.67 → 1.98 -1.16 -1.53"]}, "run_times": ["r²SCAN single point, in the DFT code, 2 runs (97 atoms): 14 s each on 16 vCPUs (AMD EPYC).", "HSE06 single point, in the DFT code, 2 runs (97 atoms): 55 s each on 16 vCPUs (AMD EPYC).", "RPA+ single point on r²SCAN's orbitals, in the DFT code, 2 runs (97 atoms): 1,426 to 1,657 s each on 32 vCPUs (AMD EPYC).", "RPA+ single point on HSE06's orbitals, in the DFT code, 2 runs (97 atoms): 1,752 to 1,784 s each on 32 vCPUs (AMD EPYC)."]}